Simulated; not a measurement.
{"formula": "MgCoNiIn", "space_group": "F-43m", "property": "relaxed structure and formation energy", "method": {"name": "r²SCAN", "program": "dft", "known_error": "On magnetic metals in our tests, it missed measured formation enthalpies by 0.08 eV per atom and volumes by 2% on average. Its competing phases and elements may have used any of our builds. Put on one zero, their energies agreed within 0.13 meV per atom in nine of ten, but about one magnetic run in fifty ended in another state."}, "notes": ["A learned potential took the relaxation's first steps, and DFT finished it. No distortion of lower symmetry was looked for, except any that an order of spins or orbitals brings, so the crystal may be unstable against one.", "The hull is built from a list of measured and predicted phases of these elements, in the same method. Most of those were relaxed by a learned potential and then loosely by DFT, which in a few left the potential's cell as it was.", "In our tests the cohesive energies of 22 transition metals missed by 0.4 eV per atom on average, and a compound carries its elements' errors in proportion.", "The states at the Fermi level are averaged over about 0.1 eV.", "Our list of phases has no other structure of this formula, so none was compared.", "r²SCAN puts the magnetic metals Cr, Fe and Co too low in energy beside many of their compounds, so one that has been made can seem unstable, most of all where that element is among its competing phases. In our tests, the formation energies of CoSb, Co₂P, Zr₂Co, HfCo₂, FeGe, FeSi and Cr₃Si lay about 0.1 to 0.2 eV per atom above measured ones, but those of Pt's alloys with Cr or Fe (CrPt₃, FePt, FePt₃ and Fe₃Pt) lay about as far below.", "r²SCAN can give a metal moments that are too large, or that the real one lacks, and can choose the wrong order."], "caution": "Some of these results are doubtful; see the notes after them.", "values": {"formation_energy_eV_per_atom": -0.058, "energy_above_hull_meV_per_atom": 105, "cohesive_energy_eV_per_atom": 3.43, "band_gap_eV": 0.0, "states_at_fermi_level_per_eV_per_atom": 0.29, "unenhanced_sommerfeld_coefficient_mJ_per_K2_per_mol_of_atoms": 0.69, "density_g_per_cm3": 7.31, "volume_Å3_per_atom": 14.59, "magnetic_order": "antiferromagnetic", "kind_of_order_is_decided_in_this_method": true, "net_moment_μB_per_formula_unit": 0.0, "dimensions_of_bonding": 3, "is_polar": false, "nearest_neighbours_Å": {"Co–In": 2.67, "Mg–Co": 2.67, "Mg–Ni": 2.67}, "neighbours": {"Mg": "4 Ni at 2.67 Å, 4 Co at 2.67 Å and 6 In at 3.08 Å", "Co": "4 Mg at 2.67 Å, 4 In at 2.67 Å and 6 Ni at 3.08 Å", "Ni": "4 Mg at 2.67 Å, 4 In at 2.67 Å and 6 Co at 3.08 Å", "In": "4 Co at 2.67 Å, 4 Ni at 2.67 Å and 6 Mg at 3.08 Å"}, "lowest_mixture_of_other_formulas": [{"formula": "MgNiIn", "space_group": "Fddd", "share_of_atoms": 0.75, "formation_energy_eV_per_atom": -0.218, "structure_is_from": "Alexandria"}, {"formula": "Co", "share_of_atoms": 0.25}], "energy_above_that_mixture_meV_per_atom": 105}, "structure": {"cell": {"a": 6.157}, "sites": [["Mg", "4a", 0, 0, 0], ["Co", "4c", 0.25, 0.25, 0.25], ["Ni", "4d", 0.75, 0.75, 0.75], ["In", "4b", 0.5, 0.5, 0.5]], "relaxed_in": "r²SCAN", "before_relaxation": {"source": "a calculated one from the Open Quantum Materials Database", "space_group": "F-43m", "cell": {"a": 6.138}, "sites": [["Mg", "4a", 0, 0, 0], ["Co", "4c", 0.25, 0.25, 0.25], ["Ni", "4d", 0.75, 0.75, 0.75], ["In", "4b", 0.5, 0.5, 0.5]]}}, "notes_on_the_results": {"notes": ["The formation energy is relative to hcp Mg, ferromagnetic fcc Co (lower in r²SCAN than its usual form), ferromagnetic fcc Ni and tetragonal In.", "In its magnetic order, a distortion strains the crystal by up to 1.6%, which is averaged out in the structure that is given.", "Its electrons could fill whole bands, but these overlap the next by at least 0.98 eV."]}, "run_times": {"relaxation_and_ground_state": ["The learned potential PET-OMat, first guess at the structure, which DFT may not use (4 atoms): 9 s on 4 vCPUs (Intel Xeon).", "r²SCAN single point, 7 runs: from 8 s (4 atoms, 6×6×6 k-mesh, spin-polarised) to 69 s (16 atoms, 128 k-points, spin-polarised, light settings) on 4 vCPUs (Intel Xeon), summing to 3.3 min.", "r²SCAN single point, 2 runs (spin-polarised): 10 s (8 atoms, 2,048 k-points) and 99 s (16 atoms, 1,024 k-points) on 16 vCPUs.", "r²SCAN relaxation (4 atoms, 9×9×9 k-mesh, spin-polarised, 5 steps): 27 s on 4 vCPUs (Intel Xeon).", "r²SCAN relaxation, 2 runs (spin-polarised, 4 steps): 6 s (4 atoms, 15×15×15 k-mesh) and 13 s (16 atoms, 200 k-points) on 16 vCPUs (AMD EPYC).", "r²SCAN single point with band energies (16 atoms, 1,024 k-points, bands at 112 k-points, spin-polarised): 39 s on 16 vCPUs (AMD EPYC).", "Together these used 60 vCPU-minutes."]}}